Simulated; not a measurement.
{"formula": "Ta5W4Au", "space_group": "P4/mmm", "property": "plasma frequency and Fermi velocity", "method": {"name": "r²SCAN", "program": "The DFT code and BoltzTraP2 26.3.1", "known_error": "In our tests on 28 metals, its plasma frequencies missed the measured ones by 13% in the median and were mostly too high, most of all in the magnets Fe and FeSn, at 1.7 and 2.6 times the measured."}, "notes": ["BoltzTraP2 interpolated the bands from 304 irreducible k-points. The sums over the Fermi surface are at 300 K, without spin–orbit coupling. The plasma frequency is Drude's, unscreened. All electrons are taken to have one mean free path λ, which isn't calculated. Correlations that make electrons heavier are left out."], "values": {"plasma_frequency_eV": 4.29, "rms_fermi_velocity_1e5_m_per_s": 3.59, "resistivity_times_mean_free_path_1e-16_ohm_m2": 11.3, "lowest_plasma_frequency_eV": 3.44, "highest_plasma_frequency_eV": 4.65, "resistivity_times_mean_free_path_along_best_axis_1e-16_ohm_m2": 9.51, "resistivity_times_mean_free_path_along_worst_axis_1e-16_ohm_m2": 18.4}, "structure": {"cell": {"a": 3.259, "c": 16.043}, "sites": [["Ta", "1a", 0, 0, 0], ["Ta", "2g", 0, 0, 0.1996], ["Ta", "2g", 0, 0, 0.3932], ["W", "2h", 0.5, 0.5, 0.0993], ["W", "2h", 0.5, 0.5, 0.3006], ["Au", "1d", 0.5, 0.5, 0.5]], "relaxed_in": "r²SCAN", "starting_structure": "a calculated one from the Alexandria database"}, "ground_state": {"method": "r²SCAN", "program": "dft", "energy_above_hull_meV_per_atom": 61, "magnetic_order": "none"}, "notes_on_the_results": {"notes": ["The plasma frequency is 4.65 eV in the ab plane and 3.44 along c, with a root mean square of 4.29. On their own k-mesh, these sums have 0.93 states per eV and atom at the Fermi level.", "The resistivity times λ is 9.51 × 10⁻¹⁶ Ω m² in the ab plane and 18.4 along c, with a harmonic mean of 11.3."]}, "run_times": {"this_property": ["r²SCAN single point with band energies (10 atoms, 288 k-points, bands at 56 k-points): 23 s on 4 vCPUs (Intel Xeon).", "r²SCAN single point with band energies, 4 runs (10 atoms, 288 k-points): from 11 s (bands at 128 k-points) to 18 s (bands at 320 k-points) on 16 vCPUs, summing to 58 s.", "BoltzTraP2, band interpolation and Boltzmann transport, 3 runs (10 atoms, 13 bands): from 7 s (56 irreducible k-points) to 7 s (304 irreducible k-points) on 4 vCPUs (Intel Xeon), summing to 21 s.", "Together these used 18 vCPU-minutes."]}}